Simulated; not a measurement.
{"series": "Sb on Y's site in different crystals", "what_changes": "the host, in order of its band gap", "about": "These values are gathered from the members' own records, and the series may have further members that aren't given here. A pair of members is compared in the methods that have both. The methods disagree on it if two put it in opposite orders, each by more than any stated margin, and it's otherwise too close to tell if one is within that margin. Signs are counted likewise. A percentage is null where the mean size is within the margin. Agreement between methods doesn't show that they're right.", "quantities": [{"quantity": "the donor level, at which it stops being positive, in eV below the conduction-band bottom", "methods_and_checks": ["Each member is one guest atom in a supercell at one k-point, corrected for the cell's size, and usually by a larger cell in r²SCAN, which in narrow gaps has four. With VASP its structures were searched for in PBEsol and relaxed in r²SCAN, with rVV10 where that is named. The hybrids HSE06 and DD-RSH-CAM, in our DFT code, start mainly from those and from each other's, and r²SCAN's levels are set against HSE06's band edges, so the three aren't independent. Spin–orbit coupling is left out. Where an element has several sites, members may be on different ones. A value that isn't settled is left out, and the members' own records have further doubts. On 104 measured levels r²SCAN was 14% of the gap off on average, which passed our mark. It missed on 3d metals on a site and in Ge. On 105 measured levels HSE06 was 13% of the gap off on average, which passed our mark. It missed on 3d metals on a site, on interstitials and in Ge. On 98 measured levels DD-RSH-CAM was 16% of the gap off on average, which passed our mark. It missed on 3d metals on a site, on interstitials, in Ge, on single acceptors, on interstitial hydrogen and on 3d metals. The tests of the method as it's run here weren't blind: the calculation, and our rules for which values count, were refined after results on those cases had been seen, though nothing was fitted to them. In earlier blind tests against measurement, all three passed our mark on hydrogen and missed it on single donors, and r²SCAN passed it on 3d metals and missed it on single acceptors. A level in the gap is never negative, so the tally of signs says nothing here."], "members": [{"member": "YAl3N4 (Cm)", "r²SCAN": 0.92, "HSE06": 1.0, "DD-RSH-CAM": 0.98}, {"member": "Y2O3 (Ia-3)", "note": "It is (+2/0) in each method. It was also given starting structures that our other runs suggested, which other members may have lacked.", "r²SCAN": 2.51, "HSE06": 2.52, "DD-RSH-CAM": 2.79}, {"member": "Y3Al5O12 (Ia-3d)", "note": "It is (+2/0) in HSE06 and DD-RSH-CAM.", "r²SCAN": 3.82, "HSE06": 3.97, "DD-RSH-CAM": 4.56}, {"member": "YOF (R-3m)", "note": "It is (+2/0) in each method.", "r²SCAN": 4.24, "HSE06": 4.17, "DD-RSH-CAM": 4.7}], "agreement": {"margin": 0.05, "all methods": {"on_each_member's_sign": {"agree": 4, "disagree": 0}, "on_each_pair's_order": {"agree": 6, "disagree": 0}}, "HSE06 against r²SCAN": {"on_each_member's_sign": {"agree": 4, "disagree": 0}, "on_each_pair's_order": {"agree": 6, "disagree": 0}, "mean_difference": 0.0425, "mean_absolute_difference_as_percent_of_the_mean_size": 2.7, "mean_absolute_difference_in_changes_between_members_as_percent_of_their_mean_size": 6.5}, "DD-RSH-CAM against r²SCAN": {"on_each_member's_sign": {"agree": 4, "disagree": 0}, "on_each_pair's_order": {"agree": 6, "disagree": 0}, "mean_difference": 0.385, "mean_absolute_difference_as_percent_of_the_mean_size": 13.4, "mean_absolute_difference_in_changes_between_members_as_percent_of_their_mean_size": 19.7}}}, {"quantity": "formation energy from the elements at 0 K, with the Fermi level in mid-gap, in eV", "methods_and_checks": ["The guest comes from its element at 0 K, and any atom that it replaces returns to its own, so no compound limits their chemical potentials. The Fermi level is in the middle of HSE06's gap, and each method has its own lowest charge there. The elements have r²SCAN's structures and magnetic orders in each method, but for weak moments and moves worth under 0.05 eV, and any change that r²SCAN found in a larger supercell is added in each. Unless it's noted otherwise, the r²SCAN and rev-vdW-DF2 values are VASP's, shifted by our DFT code's difference from it on single points in r²SCAN. The HSE06 value comes from the same code and supercells as its levels, with no dispersion forces. The rev-vdW-DF2 value comes from single points in VASP on r²SCAN's structures and spins, at each charge within 0.5 eV of the lowest in r²SCAN. HSE06's and rev-vdW-DF2's formation energies haven't been checked against measurements."], "members": [{"member": "YAl3N4 (Cm)", "note": "HSE06's value rests on elemental Y, and a hybrid is poorly suited to a metal with partly filled d bands.", "r²SCAN": 3.43, "HSE06": 3.49, "rev-vdW-DF2": 3.59}, {"member": "Y2O3 (Ia-3)", "note": "It was also given starting structures that our other runs suggested, which other members may have lacked.", "r²SCAN": 6.49, "rev-vdW-DF2": 6.69}, {"member": "Y3Al5O12 (Ia-3d)", "note": "HSE06's value rests on elemental Y, and a hybrid is poorly suited to a metal with partly filled d bands.", "r²SCAN": 7.82, "HSE06": 7.82, "rev-vdW-DF2": 7.12}, {"member": "YOF (R-3m)", "note": "HSE06's value rests on elemental Y, and a hybrid is poorly suited to a metal with partly filled d bands.", "r²SCAN": 7.25, "HSE06": 7.18, "rev-vdW-DF2": 6.76}], "agreement": {"margin": 0.1, "all methods": {"on_each_member's_sign": {"agree": 4, "disagree": 0}, "on_each_pair's_order": {"agree": 5, "disagree": 0, "too_close_to_tell": 1}}, "rev-vdW-DF2 against r²SCAN": {"on_each_member's_sign": {"agree": 4, "disagree": 0}, "on_each_pair's_order": {"agree": 5, "disagree": 0, "too_close_to_tell": 1}, "mean_difference": -0.208, "mean_absolute_difference_as_percent_of_the_mean_size": 6.2, "mean_absolute_difference_in_changes_between_members_as_percent_of_their_mean_size": 24.0}, "HSE06 against r²SCAN": {"on_each_member's_sign": {"agree": 3, "disagree": 0}, "on_each_pair's_order": {"agree": 3, "disagree": 0}, "mean_difference": -0.00333, "mean_absolute_difference_as_percent_of_the_mean_size": 0.7, "mean_absolute_difference_in_changes_between_members_as_percent_of_their_mean_size": 3.0}}}]}